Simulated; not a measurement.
{"formula": "K2SrCr2O8", "space_group": "R-3m", "property": "Seebeck coefficient against doping and temperature", "of": {"carriers": "electrons"}, "method": {"name": "Boltzmann equation at a constant relaxation time, on r²SCAN's bands with spin–orbit coupling", "program": "The DFT code and BoltzTraP2 26.3.1", "known_error": "In our only tests with gaps over 1 eV in r²SCAN, on three oxides and TiCoSb, whose gaps reach 2.2 eV, it fell short of all 14 measured coefficients, typically by a third."}, "notes": ["BoltzTraP2 interpolated the bands from 55 k-points that symmetry leaves distinct, and misses further points near the edges by about 1 meV.", "Each mass is that of one parabolic band with as many electrons and the same conductivity or Seebeck coefficient.", "The values without an axis are for grains of all orientations side by side.", "While one sign of carrier conducts, the coefficient depends on how the relaxation time changes with energy, and not on its length. The second set of values has scattering in proportion to the density of states, which in doped crystals missed measurements by more, nearly always falling short, and sometimes had the wrong sign.", "Doping only moves the Fermi level in the static crystal's bands, which is crude at 10²¹ per cm³. Phonon drag and polarons are left out, and whether the crystal can be so doped or so heated isn't calculated.", "The remaining notes are on the crystal's structure and ground state.", "In a chromate or an alkali metal's vanadate, the gap in r²SCAN can be too wide, as four were by 15 to 23% in our tests."], "caution": "Some of these results are doubtful; see the notes after them.", "structure": {"cell": {"a": 5.641, "c": 21.059}, "sites": [["K", "6c", 0, 0, 0.1986], ["Sr", "3a", 0, 0, 0], ["Cr", "6c", 0, 0, 0.4011], ["O", "6c", 0, 0, 0.3238], ["O", "18h", 0.1591, 0.8409, 0.5735]], "relaxed_in": "r²SCAN", "starting_structure": "a calculated one from the Materials Cloud three-dimensional crystals database, as copied in the data set Massive Atomic Diversity"}, "values": {"net_doping_per_cm3": [1e+18, 1e+19, 1e+20, 1e+21], "seebeck_coefficient_microvolt_per_K": {"300 K": [-739, -541, -344, -155], "600 K": [-802, -603, -405, -207], "900 K": [-836, -638, -439, -241]}, "seebeck_coefficient_with_scattering_by_density_of_states_microvolt_per_K": {"300 K": [-679, -481, -285, -105], "600 K": [-763, -564, -366, -172], "900 K": [-805, -606, -408, -210]}, "seebeck_coefficient_by_axis_microvolt_per_K": {"a": {"300 K": [-733, -535, -338, -150], "600 K": [-800, -602, -404, -207], "900 K": [-838, -640, -441, -244]}, "c": {"300 K": [-750, -552, -355, -165], "600 K": [-804, -605, -407, -207], "900 K": [-832, -634, -435, -236]}}, "conductivity_over_relaxation_time_1e18_per_ohm_m_s": {"300 K": [0.0062, 0.062, 0.61, 5.4], "600 K": [0.0038, 0.038, 0.38, 3.5], "900 K": [0.0026, 0.026, 0.26, 2.4]}, "conductivity_over_relaxation_time_by_axis_1e18_per_ohm_m_s": {"a": {"300 K": [0.0061, 0.061, 0.6, 5.2], "600 K": [0.0037, 0.037, 0.36, 3.3], "900 K": [0.0025, 0.025, 0.25, 2.3]}, "c": {"300 K": [0.0064, 0.064, 0.63, 5.8], "600 K": [0.0042, 0.042, 0.42, 3.8], "900 K": [0.0028, 0.028, 0.28, 2.6]}}, "fermi_level_above_the_conduction_band_bottom_eV": {"300 K": [-0.16, -0.1, -0.04, 0.03], "600 K": [-0.39, -0.27, -0.15, -0.02], "900 K": [-0.63, -0.46, -0.28, -0.09]}, "conductivity_mass_in_electron_masses": {"300 K": [4.5, 4.6, 4.6, 5.2], "600 K": [7.3, 7.3, 7.4, 8.1], "900 K": [11, 11, 11, 12]}, "seebeck_mass_in_electron_masses": {"300 K": [6.7, 6.7, 6.7, 6.4], "600 K": [5.4, 5.4, 5.4, 5.1], "900 K": [4.7, 4.7, 4.7, 4.5]}, "highest_power_factor_over_relaxation_time_1e10_W_per_m_K2_s": {"300 K": 13, "600 K": 15, "900 K": 14}, "doping_at_that_power_factor_per_cm3": {"300 K": 8e+20, "600 K": 1e+21, "900 K": 1e+21}, "seebeck_coefficient_at_that_power_factor_microvolt_per_K": {"300 K": -176, "600 K": -207, "900 K": -241}, "gap_of_these_bands_eV": 3.14}, "ground_state": {"method": "r²SCAN", "program": "dft", "energy_above_hull_meV_per_atom": 0, "magnetic_order": "none"}, "notes_on_the_results": {"notes": ["The bands have a gap of 3.14 eV, against a gap of 3.14 eV without spin–orbit coupling.", "Within 0.3 eV of their bottom, the conduction bands have minima at the zone-boundary point k = (0.5, 0, 0.5) (3 valleys), at Γ (one valley, 0.15 eV higher), at a point near k = (0.2, 0.21, 1.49) (6 valleys, 0.21 eV higher), at the zone-boundary point k = (0, 0, 1.5) (one valley, shared by 2 bands, 0.23 eV higher) and further off at other points. Here k is in the reciprocal axes of the conventional cell. Valleys with a barrier of under 15 meV between them count as one.", "The highest power factor is sought among the dopings of 10¹⁷ to 10²¹ per cm³ that give the coefficient the carriers' own sign, and leave the Fermi level within 0.5 eV of the gap. At 600 and 900 K it is still rising at one of those limits."]}, "run_times": {"this_property": ["r²SCAN+SOC single point with band energies, 2 runs (13 atoms, 4×4×4 k-mesh): 11 s (bands at 28 k-points) and 11 s (bands at 67 k-points) on 16 vCPUs (AMD EPYC).", "BoltzTraP2, band interpolation and Boltzmann transport (13 atoms, 12 bands, 55 irreducible k-points): 5 s on 4 vCPUs (AMD EPYC).", "BoltzTraP2, band interpolation and search for valleys (13 atoms, 12 bands, 55 irreducible k-points): 2 s on 4 vCPUs (AMD EPYC).", "Together these used 6.3 vCPU-minutes."]}}